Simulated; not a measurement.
{"formula": "AlTe", "space_group": "R3m", "property": "dielectric response", "method": {"name": "r²SCAN perturbation theory for the field, and r²SCAN+rVV10 finite displacements for the vibrations, at 0 K", "program": "dft", "known_error": "In our tests against measurements, in r²SCAN, electronic permittivities of main-group and closed-shell compounds were typically 4% too high (65 crystals), and static ones under 20 were 4% off (85, mostly measured at room temperature)."}, "notes": ["In our tests on crystals that have gaps under 1.5 eV and no Pb or Bi, the electronic permittivity was up to 40% off.", "The indices and the reflectance, at normal incidence, hold well below the gap and above the vibrations, and the polarisability is by Clausius and Mossotti's relation. A single permittivity is a mean over directions, and the single index and the reflectance follow from the mean electronic permittivity. The principal indices are listed lowest first, and the birefringence is their spread.", "Tensors have x along a and y in the plane of a and b, and a Born tensor is that of the atom at its site's listed position, with a row for each direction of the field. An element's sites are numbered in the structure's order.", "The listed frequencies are harmonic, at Γ and transverse, with each degenerate set given once. Stability away from Γ wasn't calculated.", "The static permittivity is for a cell that keeps its shape, so it leaves out any part from a piezoelectric strain.", "The values leave out spin–orbit coupling.", "The remaining notes are on the crystal's structure and ground state.", "Without spin–orbit coupling, a narrow gap in r²SCAN+rVV10 of a compound of Sb, Te, Hg or Tl can be too wide as well as too narrow."], "values": {"static_permittivity": 8.58, "electronic_permittivity": 7.14, "ionic_permittivity": 1.44, "refractive_index": 2.67, "principal_refractive_indices": [2.432, 2.784, 2.784], "birefringence": 0.352, "reflectance_below_the_gap": 0.207, "electronic_polarisability_Å3_per_formula_unit": 10.0, "static_permittivity_tensor": [[9.77, 0, 0], [0, 9.77, 0], [0, 0, 6.21]], "electronic_permittivity_tensor": [[7.75, 0, 0], [0, 7.75, 0], [0, 0, 5.91]], "born_charges_e": [{"site": "Al1", "mean": 1.59, "tensor": [[1.98, 0, 0], [0, 1.98, 0], [0, 0, 0.82]]}, {"site": "Al2", "mean": 1.57, "tensor": [[1.96, 0, 0], [0, 1.96, 0], [0, 0, 0.79]]}, {"site": "Te1", "mean": -1.57, "tensor": [[-1.96, 0, 0], [0, -1.96, 0], [0, 0, -0.79]]}, {"site": "Te2", "mean": -1.59, "tensor": [[-1.98, 0, 0], [0, -1.98, 0], [0, 0, -0.83]]}], "infrared_active_frequencies_cm-1": [51, 101, 261, 263, 278, 438], "permittivity_that_each_adds": [0.0, 0.0, 1.3, 0.04, 0.1, 0.0], "other_optical_frequencies_cm-1": [], "highest_polar_longitudinal_frequency_cm-1": 438}, "structure": {"cell": {"a": 4.082, "c": 26.024}, "sites": [["Al", "3a", 0, 0, 0], ["Al", "3a", 0, 0, 0.0985], ["Te", "3a", 0, 0, 0.2847], ["Te", "3a", 0, 0, 0.4805]], "relaxed_in": "r²SCAN+rVV10", "starting_structure": "a calculated one from the Alexandria database"}, "ground_state": {"method": "r²SCAN+rVV10", "program": "dft", "energy_above_hull_meV_per_atom": 2, "magnetic_order": "none"}, "notes_on_the_results": {"notes": ["Of the 1.44 that the ions add to the mean permittivity, 1.30 comes from the vibration at 261 cm⁻¹ (kinetic energy 83% Al and 17% Te). The polar vibrations' mean frequency, weighted by what each adds and taken over inverse squares, is 262 cm⁻¹.", "The lowest optical vibration's kinetic energy is 85% Te and 15% Al, and the highest one's 97% Al."]}, "run_times": {"this_property": ["r²SCAN+rVV10 finite-difference Γ-point phonons with their ground state (4 atoms, 121 k-points): 18 s on 16 vCPUs (Intel Xeon).", "r²SCAN DFPT permittivity and Born charges with their ground state (4 atoms, 121 k-points, 512-point k-mesh for the density and further k-points of its own for the field's response): 50 s on 4 vCPUs (Intel Xeon).", "Together these used 8.1 vCPU-minutes."]}}